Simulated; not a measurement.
{"material": "amorphous SiO₂/largely crystalline HfO₂ with an oxide layer of 75% B and 25% Lu", "family": "dipole layers between amorphous silica and largely crystalline hafnia", "design": {"dopant": "Lu", "codopant": "B", "share": 75}, "added_cations_1e14_per_cm2": {"B": 5.44, "Lu": 1.81}, "method": "Learned potentials made this structure. NEP89 quenched the two films, and PET-MAD relaxed them, and then, with every mass set to 25 u, melted the middle of the stack at 5000 K, held it at 3200 K for 4.5 ps, cooled it to 1400 K in 9 ps and then to 100 K, and relaxed it. r²SCAN at 500 eV (PAW, Γ point, dipole correction) then relaxed it for up to 12 steps, towards 0.12 eV/Å. Atoms tagged 0 stayed where the potentials put them, and those tagged 2 moved as one body. The undoped stacks' and crystalline oxides' values were calculated beforehand in the DFT code, with the same PAW files. A threshold shift is the vacuum step of a blank, which is the same stack with a layer of HfO₂, less this stack's.", "check_against_measurements": "This method missed its check: for six elements, differences between mean shifts were 0.32 V off, where 0.25 was allowed and predicting no change gives 0.44. That supports a large change's direction, and not its size. The other quantities are unchecked. No measured shift was compared for B. No measured shift was compared for Lu.", "limits": "There is no silicon channel, gate metal or fixed charge, and the layer was put at the interface by hand. The potentials have no explicit long-range electrostatics. PET-MAD's energies favour large dipoles more than r²SCAN's do, so it probably exaggerates differences between layers. The slab's free faces can set its gap. The melt's height is fixed by an assumed volume for each oxide, which the added thickness mostly repeats.", "note": "This is one small glass. Its step scatters from glass to glass by 0.6 to 1.2 V, depending on the layer, so only the mean of many is a prediction. A state's shares are as the DFT code divides it among the atoms, and another division would give other shares.", "zero_of_the_shifts": "The blank only adds HfO₂ to HfO₂, which should shift nothing, yet its vacuum step lies 0.26 ± 0.05 V from that of the stack with no layer, for an unknown cause. So the zero of these shifts is unsure by about that much, and those from the blank were mostly more negative than the measured ones. This layer's mean shift is negative from the blank and positive from the stack with no layer, so the calculation doesn't show which way it moves a threshold.", "threshold_shift_of_all_cells_V": {"mean": -0.133, "standard_error": 0.079, "cells": 128, "mean_from_the_stack_with_no_layer": 0.132}, "r2SCAN": {"vacuum_step_hafnia_less_silica_eV": -0.731, "slab_gap_eV": 4.555, "highest_filled_state_shares": {"O": 0.95, "Si": 0.0, "Hf": 0.04, "B": 0.0, "Lu": 0.0}, "lowest_empty_state_shares": {"O": 0.4, "Si": 0.0, "Hf": 0.59, "B": 0.0, "Lu": 0.0}, "threshold_shift_V": -0.959, "largest_force_left_eV_per_angstrom": 1.803, "dopants": {"B": {"effective_coordination_number": 2.77, "oxygen_bond_angstrom": 1.35, "share_of_its_oxygens_on_Si": 0.0, "share_of_its_oxygens_on_Hf": 0.67}, "Lu": {"effective_coordination_number": 4.6, "oxygen_bond_angstrom": 2.127, "share_of_its_oxygens_on_Si": 0.2, "share_of_its_oxygens_on_Hf": 0.5}}, "Si_O_Si_bridges": 47, "oxygens_on_one_Si": 2, "O_O_bonds": 0}, "structure_from_the_learned_potentials": {"cell_angstrom": [10.5, 10.5, 29.0], "elements": "O O O O O O O O O Si O O Si Si O Si Si Si O O O O O O O Si O O O O O Si O O O O O O O O O O Si Si Si O Si O O O Si O O O Si Si O O Si Si Si O Si O Si Si O O Si O Si Si O Hf O O O O O O O Hf Hf O O O Hf Hf O Hf O O O Hf Hf O Hf O O O Hf O O O O O O Hf O O O O Hf O O Hf O Hf Hf O O O O Hf O Hf O O O O O Hf O Hf Hf O Hf Hf O Hf O Hf O O O O O O O O B B O B Lu O B O O O B O B Lu", "tags": "10010001001010111010110111011000110111100011001000000010111011111011000022212112122111212112221111111212121121222111112212211211122222122122212211111111111111111111", "positions_angstrom": [[2.415, 2.624, 10.358], [7.977, 2.748, 6.996], [0.426, 9.484, 7.579], [2.657, 9.671, 12.523], [2.584, 2.646, 5.869], [4.185, 0.449, 6.33], [9.515, 9.741, 5.392], [1.59, 5.765, 9.988], [2.039, 4.202, 7.895], [7.746, 1.691, 8.192], [0.079, 9.96, 12.418], [6.371, 1.012, 7.735], [2.576, 1.192, 9.589], [0.568, 9.525, 5.952], [5.107, 2.177, 16.058], [5.27, 4.94, 9.781], [1.444, 5.884, 11.595], [9.56, 9.828, 8.366], [6.384, 9.953, 10.33], [1.297, 8.131, 5.455], [8.515, 6.17, 10.244], [4.073, 0.609, 9.803], [8.597, 4.931, 5.755], [8.689, 8.221, 11.986], [7.468, 1.937, 9.789], [2.358, 2.93, 11.971], [0.085, 3.268, 6.367], [7.755, 5.996, 12.736], [5.577, 5.862, 11.113], [8.351, 9.051, 7.611], [9.152, 0.88, 8.196], [5.559, 10.349, 6.988], [3.862, 2.921, 12.635], [10.418, 6.24, 12.03], [2.138, 6.81, 7.631], [1.546, 0.222, 10.384], [9.651, 9.413, 9.913], [5.883, 1.413, 11.86], [7.022, 3.887, 18.072], [9.245, 4.48, 8.339], [2.243, 1.184, 8.021], [7.773, 6.522, 7.706], [8.873, 6.637, 11.749], [3.498, 8.331, 12.081], [9.147, 3.828, 6.831], [1.614, 5.299, 5.572], [5.244, 2.873, 11.783], [8.038, 7.598, 5.369], [1.598, 0.23, 5.619], [6.657, 4.666, 8.966], [1.607, 3.85, 6.377], [4.051, 5.562, 8.889], [10.165, 6.702, 6.735], [6.602, 9.758, 5.848], [7.027, 0.817, 10.903], [1.216, 6.734, 6.296], [1.572, 1.655, 12.614], [4.683, 8.209, 13.107], [4.889, 9.694, 9.753], [2.69, 1.112, 6.452], [6.25, 5.413, 12.555], [2.473, 7.034, 12.089], [9.305, 9.608, 11.481], [4.048, 8.57, 10.544], [1.488, 0.135, 12.013], [8.066, 5.465, 8.886], [4.892, 3.454, 10.313], [8.326, 0.364, 11.73], [8.619, 6.443, 6.333], [5.19, 9.317, 8.22], [2.451, 5.576, 8.643], [8.099, 9.102, 5.999], [5.616, 3.945, 21.813], [4.146, 7.445, 23.201], [2.85, 2.198, 23.576], [7.005, 2.171, 19.965], [5.292, 9.195, 23.626], [1.771, 3.87, 18.074], [0.762, 1.598, 15.942], [8.145, 3.946, 21.623], [7.02, 5.64, 20.003], [6.732, 5.695, 22.104], [1.481, 2.198, 22.101], [4.291, 9.18, 19.401], [1.725, 5.737, 19.906], [3.97, 8.32, 16.904], [1.483, 9.197, 22.098], [0.478, 5.593, 18.117], [0.044, 2.195, 23.627], [3.054, 0.386, 19.469], [4.507, 3.919, 17.855], [2.851, 9.2, 23.573], [2.849, 5.701, 23.574], [4.146, 0.445, 23.203], [0.392, 2.276, 18.34], [1.745, 2.13, 19.968], [3.124, 3.972, 19.473], [5.393, 5.89, 16.378], [6.389, 3.793, 12.442], [3.054, 0.991, 15.684], [5.803, 9.257, 17.826], [2.896, 7.447, 21.616], [1.799, 9.245, 19.981], [5.29, 5.694, 23.626], [9.349, 9.152, 18.801], [8.1, 5.698, 23.58], [6.879, 0.497, 18.025], [8.46, 3.947, 19.549], [0.366, 3.948, 21.814], [2.786, 6.878, 15.533], [0.367, 7.447, 21.813], [0.044, 9.197, 23.626], [9.396, 7.446, 23.206], [6.958, 3.825, 15.115], [9.509, 5.702, 19.721], [5.82, 5.546, 18.314], [4.423, 0.573, 17.599], [8.282, 7.405, 19.498], [4.144, 3.944, 23.204], [8.146, 0.447, 21.622], [7.13, 9.233, 19.978], [8.102, 2.199, 23.581], [8.147, 7.446, 21.622], [8.338, 0.462, 19.447], [4.256, 2.132, 19.661], [6.733, 2.197, 22.106], [4.223, 5.893, 19.469], [6.3, 9.05, 15.983], [9.77, 3.933, 17.938], [2.895, 0.447, 21.617], [5.618, 0.447, 21.814], [9.398, 0.445, 23.205], [0.367, 0.447, 21.81], [1.481, 5.698, 22.1], [3.002, 7.599, 19.583], [5.292, 2.196, 23.631], [6.734, 9.196, 22.103], [5.755, 2.232, 18.315], [5.62, 7.446, 21.813], [9.396, 3.946, 23.208], [8.101, 9.199, 23.579], [4.885, 4.258, 15.436], [2.893, 3.947, 21.619], [0.043, 5.697, 23.628], [6.711, 7.414, 18.188], [1.741, 4.399, 12.217], [9.604, 7.162, 17.762], [2.034, 7.248, 17.793], [2.955, 4.55, 15.206], [10.064, 9.106, 16.439], [1.898, 1.067, 16.42], [7.547, 2.743, 14.878], [8.127, 1.652, 14.675], [2.878, 7.534, 16.745], [9.525, 0.468, 15.778], [9.562, 2.201, 19.894], [9.752, 8.528, 17.583], [0.919, 5.504, 16.114], [1.864, 0.757, 17.788], [9.365, 1.056, 17.728], [2.132, 5.57, 15.586], [5.325, 5.626, 13.86], [4.206, 1.21, 16.376], [5.078, 7.64, 15.032]]}, "structure_after_r2SCAN": {"cell_angstrom": [10.5, 10.5, 29.0], "elements": "O O O O O O O O O Si O O Si Si O Si Si Si O O O O O O O Si O O O O O Si O O O O O O O O O O Si Si Si O Si O O O Si O O O Si Si O O Si Si Si O Si O Si Si O O Si O Si Si O Hf O O O O O O O Hf Hf O O O Hf Hf O Hf O O O Hf Hf O Hf O O O Hf O O O O O O Hf O O O O Hf O O Hf O Hf Hf O O O O Hf O Hf O O O O O Hf O Hf Hf O Hf Hf O Hf O Hf O O O O O O O O B B O B Lu O B O O O B O B Lu", "tags": "10010001001010111010110111011000110111100011001000000010111011111011000022212112122111212112221111111212121121222111112212211211122222122122212211111111111111111111", "positions_angstrom": [[2.286, 2.617, 10.338], [7.977, 2.748, 6.996], [0.426, 9.484, 7.579], [2.521, 9.704, 12.457], [2.584, 2.646, 5.869], [4.185, 0.449, 6.33], [9.515, 9.741, 5.392], [1.666, 5.77, 10.022], [2.039, 4.202, 7.895], [7.746, 1.691, 8.192], [-0.03, 9.821, 12.366], [6.371, 1.012, 7.735], [2.496, 1.185, 9.593], [0.568, 9.525, 5.952], [5.978, 2.822, 15.945], [5.282, 4.99, 9.804], [1.56, 5.913, 11.63], [9.56, 9.828, 8.366], [6.269, 10.079, 10.402], [1.297, 8.131, 5.455], [8.699, 6.28, 10.09], [3.998, 0.634, 9.828], [8.597, 4.931, 5.755], [8.553, 8.1, 11.974], [7.471, 1.965, 9.785], [2.172, 2.865, 11.954], [0.085, 3.268, 6.367], [8.004, 5.523, 12.391], [5.702, 5.95, 11.076], [8.351, 9.051, 7.611], [9.152, 0.88, 8.196], [5.559, 10.349, 6.988], [3.622, 2.588, 12.617], [10.546, 6.36, 11.996], [2.138, 6.81, 7.631], [1.418, 0.211, 10.315], [9.557, 9.357, 9.906], [6.042, 1.686, 11.993], [7.815, 4.637, 17.935], [9.245, 4.48, 8.339], [2.243, 1.184, 8.021], [7.773, 6.522, 7.706], [8.995, 6.57, 11.642], [3.5, 8.439, 12.093], [9.147, 3.828, 6.831], [1.614, 5.299, 5.572], [5.06, 2.954, 12.018], [8.038, 7.598, 5.369], [1.598, 0.23, 5.619], [6.657, 4.666, 8.966], [1.607, 3.85, 6.377], [4.051, 5.562, 8.889], [10.165, 6.702, 6.735], [6.602, 9.758, 5.848], [6.99, 0.914, 10.946], [1.216, 6.734, 6.296], [1.246, 1.628, 12.54], [4.722, 8.623, 13.068], [4.832, 9.732, 9.749], [2.69, 1.112, 6.452], [6.366, 5.58, 12.523], [2.626, 7.021, 12.154], [9.165, 9.513, 11.47], [3.998, 8.59, 10.521], [1.309, 0.091, 11.936], [8.066, 5.465, 8.886], [4.886, 3.595, 10.535], [8.253, 0.308, 11.744], [8.619, 6.443, 6.333], [5.19, 9.317, 8.22], [2.451, 5.576, 8.643], [8.099, 9.102, 5.999], [6.518, 4.698, 21.674], [5.049, 8.199, 23.061], [3.753, 2.952, 23.436], [7.875, 2.918, 19.805], [6.195, 9.948, 23.487], [2.579, 4.633, 17.944], [1.643, 2.368, 15.79], [9.048, 4.7, 21.484], [7.863, 6.395, 19.842], [7.635, 6.448, 21.965], [2.384, 2.952, 21.961], [5.192, 10.0, 19.41], [2.582, 6.458, 19.791], [4.679, 8.781, 17.263], [2.386, 9.95, 21.959], [1.249, 6.32, 18.025], [0.946, 2.948, 23.488], [3.911, 1.161, 19.355], [5.312, 4.647, 17.647], [3.754, 9.953, 23.434], [3.752, 6.455, 23.435], [5.048, 1.198, 23.064], [1.222, 3.027, 18.215], [2.608, 2.896, 19.826], [3.949, 4.737, 19.328], [6.2, 6.597, 16.221], [5.73, 4.072, 13.053], [3.908, 1.672, 15.572], [6.594, 9.986, 17.785], [3.798, 8.2, 21.477], [2.676, 10.003, 19.831], [6.193, 6.448, 23.487], [10.192, 9.89, 18.644], [9.003, 6.451, 23.44], [7.696, 1.207, 17.898], [9.272, 4.674, 19.405], [1.268, 4.701, 21.675], [3.547, 7.576, 15.567], [1.269, 8.201, 21.674], [0.947, 9.95, 23.487], [10.299, 8.2, 23.067], [7.717, 4.572, 14.974], [10.347, 6.439, 19.6], [6.636, 6.309, 18.146], [5.226, 1.286, 17.527], [9.116, 8.144, 19.352], [5.047, 4.698, 23.065], [9.049, 1.2, 21.482], [8.012, 9.964, 19.839], [9.005, 2.952, 23.442], [9.05, 8.199, 21.482], [9.195, 1.197, 19.287], [5.124, 2.913, 19.542], [7.636, 2.95, 21.967], [5.055, 6.62, 19.31], [6.686, 9.831, 15.87], [10.558, 4.645, 17.81], [3.798, 1.201, 21.478], [6.52, 1.2, 21.674], [10.301, 1.199, 23.065], [1.27, 1.2, 21.67], [2.384, 6.452, 21.961], [3.876, 8.388, 19.402], [6.195, 2.949, 23.491], [7.636, 9.95, 21.964], [6.593, 2.966, 18.18], [6.522, 8.199, 21.673], [10.298, 4.7, 23.068], [9.004, 9.953, 23.439], [5.625, 4.906, 15.369], [3.796, 4.7, 21.48], [0.946, 6.45, 23.489], [7.546, 8.161, 18.028], [1.747, 4.402, 12.238], [10.366, 7.89, 17.599], [2.598, 7.991, 17.766], [3.705, 5.251, 15.08], [10.78, 9.842, 16.251], [2.754, 1.807, 16.308], [8.296, 3.482, 14.772], [8.888, 2.397, 14.572], [3.546, 8.155, 16.813], [10.403, 1.247, 15.595], [10.419, 2.924, 19.762], [10.536, 9.252, 17.414], [1.644, 6.192, 15.987], [2.694, 1.506, 17.664], [10.2, 1.798, 17.56], [2.868, 6.242, 15.501], [5.965, 6.436, 13.832], [5.064, 1.866, 16.27], [5.585, 8.303, 14.935]]}, "run_times": ["melt and quench of 2 cells with the learned potential PET-MAD, 64 runs (164 atoms): 1,990 to 3,538 s each on 4 vCPUs (AMD EPYC, Intel Xeon).", "r²SCAN relaxation, 128 runs (164 atoms): 103 to 1,039 s each on 16 vCPUs (AMD EPYC, Intel Xeon).", "HSE06 single point, 4 runs (164 atoms): 439 to 869 s each on 16 vCPUs (AMD EPYC, Intel Xeon)."]}